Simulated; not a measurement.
{"formula": "Ba3Sr2As3", "space_group": "P6_3/mcm", "property": "relaxed structure and formation energy", "method": {"name": "r²SCAN+rVV10", "program": "dft", "known_error": "On compounds with a large volume per atom in our tests, it missed measured formation enthalpies by 0.06 eV per atom and volumes by 1.7% on average. Its competing phases and elements may have used any of our builds. Put on one zero, their energies agreed within 0.13 meV per atom in nine of ten, but about one magnetic run in fifty ended in another state."}, "notes": ["A learned potential took the relaxation's first steps, and DFT finished it. No distortion of lower symmetry was looked for, except any that an order of spins or orbitals brings, so the crystal may be unstable against one.", "The formation energy is relative to bcc Ba, fcc Sr (ferromagnetic in r²SCAN+rVV10, unlike the real metal; the moments lower that metal by about 8 meV per Sr atom) and grey As.", "Our list of phases has no other structure of this formula, so none was compared.", "Its gap is called direct or indirect in the zone of the magnetic cell, which is twice as large as the crystal's primitive cell and folds its bands.", "r²SCAN+rVV10 can choose the wrong magnetic order, or give one to a crystal that really has none."], "values": {"formation_energy_eV_per_atom": -1.273, "energy_above_hull_meV_per_atom": 17, "cohesive_energy_eV_per_atom": 3.74, "band_gap_eV": 0.59, "gap_is_direct": false, "least_direct_gap_eV": 0.78, "density_g_per_cm3": 4.9, "volume_Å3_per_atom": 34.38, "magnetic_order": "antiferromagnetic", "kind_of_order_is_decided_in_this_method": true, "net_moment_μB_per_formula_unit": 0.0, "dimensions_of_bonding": 3, "is_polar": false, "nearest_neighbours_Å": {"Ba–As": 3.23, "Sr–As": 3.4}, "neighbours": {"Ba": "5 As (2 at 3.23, 1 at 3.25 and 2 at 3.89 Å)", "Sr": "6 As at 3.40 Å [SrAs₆ octahedron, angles 75 to 100°]", "As": "5 Ba (2 at 3.23, 1 at 3.25 and 2 at 3.89 Å) and 4 Sr at 3.40 Å"}, "shortest_distances_of_other_pairs_Å": {"Sr–Sr": 3.67, "Ba–Sr": 3.97}, "lowest_mixture_of_other_formulas": [{"formula": "Ba5As3", "space_group": "P6_3/mcm", "share_of_atoms": 0.6, "formation_energy_eV_per_atom": -1.288, "structure_is_from": "the Materials Project"}, {"formula": "Sr5As3", "space_group": "P6_3/mcm", "share_of_atoms": 0.4, "formation_energy_eV_per_atom": -1.293, "structure_is_from": "the Materials Project"}], "energy_above_that_mixture_meV_per_atom": 17}, "structure": {"cell": {"a": 9.305, "c": 7.336}, "sites": [["Ba", "6g", 0.2563, 0, 0.25], ["Sr", "4d", "1/3", "2/3", 0], ["As", "6g", 0.605, 0, 0.25]], "relaxed_in": "r²SCAN+rVV10", "before_relaxation": {"source": "a calculated one, made by putting other elements into a structure from the Materials Project or the Crystallography Open Database and relaxing it with the learned potential PET-OMat", "space_group": "P6_3/mcm", "cell": {"a": 9.409, "c": 7.498}, "sites": [["Ba", "6g", 0.2586, 0, 0.25], ["Sr", "4d", "1/3", "2/3", 0], ["As", "6g", 0.6058, 0, 0.25]]}}, "notes_on_the_results": {"notes": ["The hull is built from a list of measured and predicted phases of these elements, in the same method. Most of those were relaxed by a learned potential and then loosely by DFT, which in a few left the potential's cell as it was. Unlike the crystal, the competing phases and elements weren't searched for opposed orders of spins that no one atom holds, which could lower some of them.", "Through its 5 As, Ba shares faces with 4 Sr, edges with 6 Ba, and corners with 8 Ba (Ba–As–Ba 79 to 141°) and 8 Sr. Through its 6 As, Sr shares faces with 6 Ba and 2 Sr, edges with 3 Sr, and corners with 12 Ba and 6 Sr (Sr–As–Sr 147°).", "Each spin is spread over several atoms or lies between them. The spin density's absolute value adds up to 0.95 μB per formula unit, and the moments within atomic spheres, without their signs, to 0.20. The state that counts as parallel spins has a net moment of 1.00 μB per formula unit."]}, "run_times": {"relaxation_and_ground_state": ["The learned potential PET-MAD, first guess at the structure, which DFT may not use (16 atoms): 14 s on 4 vCPUs (AMD EPYC).", "r²SCAN+rVV10 single point, 26 runs: from 9 s (16 atoms, 12 k-points, spin-polarised, light settings) to 3.9 min (32 atoms, 40 k-points, spin-polarised) on 4 vCPUs, summing to 25 min.", "r²SCAN+rVV10 single point, 7 runs (spin-polarised): from 10 s (16 atoms, 80 k-points) to 3.7 min (32 atoms, 48 k-points) on 16 vCPUs, summing to 8.5 min.", "r²SCAN+rVV10 relaxation, 2 runs (16 atoms): 8 s (80 k-points, 3 steps) and 25 s (36 k-points, spin-polarised, 6 steps) on 16 vCPUs (AMD EPYC).", "r²SCAN+rVV10 relaxation (16 atoms, 4×4×4 k-mesh, 5 steps): 23 s on 4 vCPUs (Intel Xeon 6975P-C).", "r²SCAN+rVV10 single point with band energies, 2 runs (32 atoms, 40 k-points, spin-polarised): 90 s (bands at 17 k-points) and 2.5 min (bands at 59 k-points) on 16 vCPUs (Intel Xeon).", "r²SCAN+rVV10 single point with band energies (32 atoms, 40 k-points, bands at 8 k-points, spin-polarised): 4.2 min on 4 vCPUs (Intel Xeon).", "Together these used 5.5 vCPU-hours."]}}